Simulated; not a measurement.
{"formula": "TlNpH2Br8", "space_group": "P-1", "property": "magnetic ordering temperature, exchange couplings and magnons", "method": {"name": "r²SCAN+rVV10 fit to collinear orders' energies, with a classical Monte Carlo", "program": "The DFT code and UppASD 6.0.2", "known_error": "Our tests had too few crystals with such spins to give its error."}, "notes": ["The couplings are from the energies of collinear orders, with the relaxed crystal held. 14 runs were made, in cells of up to 24 atoms. The k-meshes have 24 to 36 points.", "The Curie–Weiss temperature is much rougher than an ordering temperature, and can have the wrong sign where couplings compete.", "With the same couplings, quantum spins S would have mean-field and Curie–Weiss temperatures (S + 1)/S times as large as these classical ones.", "The remaining notes are on the crystal's structure and ground state.", "A partly filled 5f shell has several states in r²SCAN, and a calculation can end in one that is up to 0.1 eV per atom above the lowest, with another gap and another ranking of the magnetic orders.", "The ground state's moments on neptunium are the spins alone, without the orbital moments that spin–orbit coupling brings. The real moments on neptunium, and their order, may be quite different, or they may vanish.", "r²SCAN puts the filled 5f levels of neptunium too high and the empty ones too low, so the real gap may be much wider than r²SCAN's, as it was by 1.5 to 2 eV in our tests of three dioxides.", "With spin–orbit coupling a gap in r²SCAN+rVV10 is usually too narrow, so it needn't be nearer the real one than the gap without.", "r²SCAN+rVV10 can choose the wrong magnetic order, or give one to a crystal that really has none."], "caution": "Some of these results are doubtful; see the notes after them.", "structure": {"cell": {"a": 6.671, "b": 7.2, "c": 9.08, "alpha": 106.38, "beta": 86.58, "gamma": 115.2}, "sites": [["Tl", "1a", 0, 0, 0], ["Np", "1b", 0, 0, 0.5], ["H", "2i", 0.4523, 0.5558, 0.7783], ["Br", "2i", 0.0985, 0.7769, 0.2382], ["Br", "2i", 0.0244, 0.74, 0.6527], ["Br", "2i", 0.433, 0.2583, 0.5706], ["Br", "2i", 0.4513, 0.7138, 0.9184]], "relaxed_in": "r²SCAN+rVV10", "starting_structure": "a calculated one from the Alexandria database"}, "values": {"neel_temperature_K": null}, "ground_state": {"method": "r²SCAN+rVV10", "program": "dft", "energy_above_hull_meV_per_atom": 45, "magnetic_order": "antiferromagnetic"}, "notes_on_the_results": {"notes": ["Because of the f moments of Np, none of the figures below is given as a value.", "They are fitted to E = −Σ J e·e over pairs of unit vectors, so a positive J favours parallel spins. There are 4 couplings, out to 9.1 Å, which take in those of longer bonds. Of the couplings, 1 is too small to tell from none, and taken as none. The fit misses the energies by 0.05 meV per spin, where those energies span 1.5 meV per spin. So large a misfit could hide weak couplings that matter, so the results are rough. The spins are Np 2.0 μB, by the orders' net moments. Spin–orbit coupling is left out, and the functional describes the f moments of Np badly, so what follows may be far from the truth.", "The chief couplings in meV, each with the first atom's number of such neighbours and how their spins lie: Np–Np −0.26 (2 at 6.67 Å, opposed), −0.07 (2 at 7.45 Å, opposed), −0.44 (2 at 9.08 Å, opposed).", "All of one atom's couplings add up to: Np +1.53 meV. In such a sum each counts as positive where it favours this order. In the model, parallel spins lie 1.5 meV per spin above this order, with the structure held.", "In the model this order is stable against every small turn, so no spiral, canting or other order lies lower.", "In a classical Monte Carlo (UppASD) it orders at 3.8 K, against 5.9 K in mean field. The order's stiffness depends on distant couplings, which stand in for all longer ones, so the Monte Carlo's figure is rough. The Curie–Weiss temperature is −5.9 K for these classical spins.", "Magnons, by UppASD's linear spin-wave theory without anisotropy: their band is 1.5 meV wide, and long waves travel at 1.6 km/s in the fastest direction and 0.40 in the slowest. But the long waves depend too much on distant couplings for that to be given as a value.", "The remaining notes are on the crystal's structure and ground state.", "The crystal's relaxation moved far from the starting structure."]}, "run_times": {"this_property": ["r²SCAN+rVV10 single point, 14 runs (24 atoms, spin-polarised): from 69 s (24 k-points) to 5.6 min (30 k-points) on 16 vCPUs (Intel Xeon), summing to 31 min.", "UppASD, classical Heisenberg Monte Carlo temperature scan with the model's ground state and spin waves (2 spins and 6 couplings per cell, supercells of some thousands of spins): 19 s on 16 vCPUs (Intel Xeon).", "Together these used 8.2 vCPU-hours."]}}